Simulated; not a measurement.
{"material": "amorphous SiO₂/largely crystalline HfO₂ with an oxide layer of Tc", "family": "dipole layers between amorphous silica and largely crystalline hafnia", "design": {"dopant": "Tc", "codopant": null, "share": 50}, "added_cations_1e14_per_cm2": {"Tc": 7.26}, "method": "Learned potentials made this structure. NEP89 quenched the two films, and PET-MAD relaxed them, and then, with every mass set to 25 u, melted the middle of the stack at 5000 K, held it at 3200 K for 4.5 ps, cooled it to 1400 K in 9 ps and then to 100 K, and relaxed it. r²SCAN at 500 eV (PAW, Γ point, dipole correction) then relaxed it for up to 12 steps, towards 0.12 eV/Å. Atoms tagged 0 stayed where the potentials put them, and those tagged 2 moved as one body. The undoped stacks' and crystalline oxides' values were calculated beforehand in the DFT code, with the same PAW files. A threshold shift is the vacuum step of a blank, which is the same stack with a layer of HfO₂, less this stack's. In trials with Tc alone, no chain of bonds joined the silica to the hafnia in 8 of 11 cells. The shift of such a cell is that of two separate faces with the oxide between them, and not of a bonded gate stack.", "check_against_measurements": "This method missed its check: for six elements, differences between mean shifts were 0.32 V off, where 0.25 was allowed and predicting no change gives 0.44. That supports a large change's direction, and not its size. The other quantities are unchecked. No measured shift was compared for Tc.", "limits": "There is no silicon channel, gate metal or fixed charge, and the layer was put at the interface by hand. The potentials have no explicit long-range electrostatics. PET-MAD's energies favour large dipoles more than r²SCAN's do, so it probably exaggerates differences between layers. The slab's free faces can set its gap. The melt's height is fixed by an assumed volume for each oxide, which the added thickness mostly repeats.", "note": "This is one small glass. Its step scatters from glass to glass by 0.6 to 1.2 V, depending on the layer, so only the mean of many is a prediction. A state's shares are as the DFT code divides it among the atoms, and another division would give other shares.", "zero_of_the_shifts": "The blank only adds HfO₂ to HfO₂, which should shift nothing, yet its vacuum step lies 0.26 ± 0.05 V from that of the stack with no layer, for an unknown cause. So the zero of these shifts is unsure by about that much, and those from the blank were mostly more negative than the measured ones.", "r2SCAN": {"vacuum_step_hafnia_less_silica_eV": -0.663, "slab_gap_eV": 0.629, "highest_filled_state_shares": {"O": 0.93, "Si": 0.0, "Hf": 0.05, "Tc": 0.02}, "lowest_empty_state_shares": {"O": 0.44, "Si": 0.0, "Hf": 0.04, "Tc": 0.53}, "threshold_shift_V": -0.303, "largest_force_left_eV_per_angstrom": 0.177, "dopants": {"Tc": {"effective_coordination_number": 4.07, "oxygen_bond_angstrom": 1.732, "share_of_its_oxygens_on_Si": 0.06, "share_of_its_oxygens_on_Hf": 0.36}}, "Si_O_Si_bridges": 47, "oxygens_on_one_Si": 2, "O_O_bonds": 0}, "HSE06_on_that_structure": {"vacuum_step_hafnia_less_silica_eV": -0.702, "slab_gap_eV": 1.373}, "structure_from_the_learned_potentials": {"cell_angstrom": [10.5, 10.5, 32.0], "elements": "O Si Si Si O O O Si O O O O O O O Si O O Si Si O O Si O O Si O O Si O Si O Si O Si O O O Si O O O O O Si Si O O O Si O O O O Si O O Si O O O O O Si O Si O Si Si Si O O O O Hf O O O Hf Hf O Hf O Hf Hf O O Hf O O O O Hf O O O O Hf Hf O O O Hf O O Hf O O O O Hf O Hf Hf O O Hf Hf Hf O O O O O O O O O Hf O O Hf Hf Hf Hf O O O O Hf O O O O O O O O O Tc O O O Tc O O O O O O O Tc Tc O Tc O Tc O O O O O O O O Tc O Tc O O", "tags": "000101011001010100111011011100010111100000010000100101010111101011000101121212111112222212121112122222221121222112121211212212111121221211222111111111111111111111111111111111111111", "positions_angstrom": [[7.743, 0.365, 5.394], [9.655, 6.299, 8.012], [7.18, 1.645, 6.269], [8.446, 6.749, 10.907], [1.966, 5.513, 5.596], [2.843, 3.937, 9.569], [10.245, 7.582, 7.227], [2.57, 9.57, 10.098], [2.225, 0.61, 10.555], [6.762, 8.245, 5.199], [7.498, 1.3, 7.847], [10.173, 0.469, 10.684], [8.402, 5.485, 7.362], [5.929, 9.659, 12.286], [0.429, 5.288, 7.934], [10.022, 0.385, 12.323], [3.124, 0.401, 6.62], [3.268, 7.054, 7.358], [1.614, 8.565, 12.523], [1.761, 3.873, 10.741], [9.373, 6.079, 12.044], [9.973, 4.476, 5.642], [5.463, 6.088, 10.934], [5.027, 7.271, 11.934], [5.882, 6.712, 7.186], [0.404, 5.776, 12.459], [7.055, 5.938, 10.724], [7.204, 10.192, 9.981], [1.796, 0.036, 7.49], [5.55, 1.588, 6.069], [4.544, 6.226, 7.944], [1.624, 8.519, 10.895], [3.195, 3.532, 8.036], [9.237, 6.744, 9.497], [1.051, 2.988, 13.304], [4.989, 4.726, 11.708], [1.764, 2.49, 14.687], [1.057, 1.199, 8.384], [6.973, 10.341, 8.395], [4.412, 6.795, 5.06], [4.245, 4.676, 7.562], [9.366, 8.758, 5.208], [4.045, 2.17, 8.145], [5.1, 2.103, 18.528], [7.913, 9.271, 5.788], [8.308, 4.665, 5.964], [7.144, 5.593, 5.161], [2.264, 9.379, 8.535], [0.405, 4.479, 13.463], [2.872, 6.86, 5.78], [5.365, 10.351, 8.037], [4.72, 6.343, 9.534], [7.734, 9.245, 7.437], [4.107, 9.285, 10.486], [6.051, 6.814, 5.575], [2.211, 3.169, 12.155], [7.751, 3.126, 5.938], [7.392, 9.688, 11.536], [0.558, 9.75, 12.928], [3.201, 8.899, 12.918], [1.126, 7.111, 13.054], [1.903, 3.441, 7.024], [8.058, 8.225, 11.4], [0.908, 4.65, 6.501], [1.212, 5.343, 11.105], [4.563, 8.818, 11.975], [0.64, 10.018, 6.519], [0.274, 8.526, 6.028], [4.538, 0.976, 7.187], [0.852, 1.305, 9.972], [1.712, 7.989, 5.39], [8.429, 0.062, 12.44], [8.426, 2.292, 21.393], [2.188, 5.796, 25.119], [9.859, 2.251, 22.801], [10.161, 2.301, 24.912], [5.962, 7.5, 23.279], [2.189, 9.297, 25.122], [4.656, 2.287, 22.833], [1.951, 0.681, 21.435], [5.86, 9.306, 21.367], [7.328, 4.06, 21.572], [5.926, 2.277, 21.325], [3.654, 9.295, 26.519], [6.319, 0.552, 25.417], [7.434, 2.304, 25.12], [4.906, 5.802, 24.935], [6.319, 7.55, 25.418], [0.867, 0.58, 23.243], [4.949, 0.549, 26.892], [0.614, 8.85, 18.259], [7.765, 4.052, 26.936], [7.23, 0.601, 21.715], [6.036, 4.055, 23.246], [0.892, 4.008, 23.341], [7.431, 9.302, 25.123], [1.734, 0.749, 16.516], [3.654, 2.295, 26.519], [8.911, 2.3, 26.5], [10.203, 7.551, 26.867], [7.763, 0.553, 26.935], [10.16, 5.8, 24.912], [3.653, 5.796, 26.517], [4.906, 9.301, 24.936], [0.82, 7.545, 23.21], [9.369, 9.192, 19.517], [2.506, 7.545, 26.936], [2.699, 9.274, 21.326], [2.506, 4.046, 26.935], [4.95, 7.547, 26.893], [1.074, 0.546, 25.4], [3.478, 7.423, 22.783], [4.724, 5.814, 22.807], [1.074, 4.045, 25.398], [8.844, 4.065, 23.08], [2.506, 0.545, 26.94], [4.483, 9.232, 22.757], [8.911, 5.799, 26.5], [9.82, 5.882, 22.758], [3.158, 2.593, 21.308], [10.205, 4.047, 26.868], [0.064, 8.027, 20.836], [10.202, 0.55, 26.868], [4.95, 4.049, 26.894], [0.824, 5.424, 21.375], [4.907, 2.302, 24.937], [7.252, 3.648, 19.421], [5.997, 0.615, 23.328], [1.924, 7.35, 21.367], [3.422, 4.041, 23.254], [2.189, 2.294, 25.122], [7.291, 7.518, 21.402], [1.074, 7.547, 25.398], [8.91, 9.3, 26.5], [9.971, 9.327, 22.667], [7.433, 5.801, 25.121], [8.766, 0.528, 23.154], [8.456, 5.73, 21.268], [7.764, 7.55, 26.934], [6.319, 4.051, 25.418], [10.159, 9.3, 24.912], [5.285, 7.77, 16.599], [8.372, 9.447, 21.331], [7.42, 2.208, 17.109], [3.729, 1.176, 13.542], [3.173, 5.408, 21.263], [8.656, 9.364, 17.505], [10.46, 1.843, 12.919], [2.514, 7.546, 16.542], [2.083, 4.032, 21.89], [7.724, 8.696, 14.883], [6.306, 5.748, 14.107], [4.238, 2.271, 15.951], [1.128, 1.468, 18.007], [7.413, 0.708, 19.504], [6.086, 10.313, 17.136], [7.993, 7.816, 19.569], [0.419, 6.081, 17.598], [2.178, 1.004, 19.305], [8.723, 7.603, 22.947], [0.817, 2.666, 21.336], [6.778, 2.146, 18.653], [5.285, 4.545, 13.547], [3.534, 0.589, 22.83], [4.746, 9.316, 16.951], [2.371, 7.027, 19.3], [3.173, 1.326, 15.108], [3.813, 4.641, 14.358], [1.13, 3.131, 17.846], [5.974, 5.809, 21.266], [5.998, 3.055, 13.846], [10.058, 0.942, 18.387], [0.583, 2.872, 10.244], [0.106, 10.485, 20.944], [3.73, 10.092, 15.601], [9.056, 9.213, 15.792], [3.878, 9.336, 18.4], [1.458, 7.368, 17.847], [9.577, 0.216, 15.193], [10.327, 8.089, 15.63]]}, "structure_after_r2SCAN": {"cell_angstrom": [10.5, 10.5, 32.0], "elements": "O Si Si Si O O O Si O O O O O O O Si O O Si Si O O Si O O Si O O Si O Si O Si O Si O O O Si O O O O O Si Si O O O Si O O O O Si O O Si O O O O O Si O Si O Si Si Si O O O O Hf O O O Hf Hf O Hf O Hf Hf O O Hf O O O O Hf O O O O Hf Hf O O O Hf O O Hf O O O O Hf O Hf Hf O O Hf Hf Hf O O O O O O O O O Hf O O Hf Hf Hf Hf O O O O Hf O O O O O O O O O Tc O O O Tc O O O O O O O Tc Tc O Tc O Tc O O O O O O O O Tc O Tc O O", "tags": "000101011001010100111011011100010111100000010000100101010111101011000101121212111112222212121112122222221121222112121211212212111121221211222111111111111111111111111111111111111111", "positions_angstrom": [[7.743, 0.365, 5.394], [9.655, 6.299, 8.012], [7.18, 1.645, 6.269], [8.432, 6.741, 10.888], [1.966, 5.513, 5.596], [2.832, 3.919, 9.575], [10.245, 7.582, 7.227], [2.572, 9.544, 10.101], [2.257, 0.594, 10.546], [6.762, 8.245, 5.199], [7.498, 1.3, 7.847], [10.204, 0.437, 10.68], [8.402, 5.485, 7.362], [5.918, 9.609, 12.274], [0.429, 5.288, 7.934], [10.021, 0.365, 12.31], [3.124, 0.401, 6.62], [3.268, 7.054, 7.358], [1.594, 8.547, 12.534], [1.763, 3.857, 10.762], [9.354, 6.059, 12.016], [9.973, 4.476, 5.642], [5.458, 6.056, 10.909], [5.043, 7.195, 11.97], [5.882, 6.712, 7.186], [0.375, 5.766, 12.454], [7.047, 5.926, 10.691], [7.198, 10.18, 9.979], [1.796, 0.036, 7.49], [5.55, 1.588, 6.069], [4.544, 6.226, 7.944], [1.597, 8.524, 10.907], [3.195, 3.532, 8.036], [9.24, 6.753, 9.491], [1.006, 2.987, 13.322], [4.963, 4.633, 11.552], [1.66, 2.554, 14.759], [1.057, 1.199, 8.384], [6.973, 10.341, 8.395], [4.412, 6.795, 5.06], [4.245, 4.676, 7.562], [9.366, 8.758, 5.208], [4.045, 2.17, 8.145], [4.694, 2.065, 18.742], [7.913, 9.271, 5.788], [8.308, 4.665, 5.964], [7.144, 5.593, 5.161], [2.264, 9.379, 8.535], [0.351, 4.473, 13.457], [2.872, 6.86, 5.78], [5.365, 10.351, 8.037], [4.708, 6.381, 9.529], [7.734, 9.245, 7.437], [4.094, 9.196, 10.492], [6.051, 6.814, 5.575], [2.194, 3.164, 12.195], [7.751, 3.126, 5.938], [7.38, 9.67, 11.529], [0.541, 9.737, 12.957], [3.195, 8.823, 12.922], [1.074, 7.104, 13.068], [1.903, 3.441, 7.024], [8.056, 8.214, 11.396], [0.908, 4.65, 6.501], [1.219, 5.33, 11.125], [4.562, 8.745, 11.982], [0.64, 10.018, 6.519], [0.274, 8.526, 6.028], [4.538, 0.976, 7.187], [0.88, 1.288, 9.975], [1.712, 7.989, 5.39], [8.427, 0.046, 12.424], [7.854, 2.438, 21.776], [1.583, 5.951, 25.508], [9.278, 2.388, 23.182], [9.556, 2.456, 25.301], [5.37, 7.648, 23.651], [1.584, 9.451, 25.511], [4.103, 2.409, 23.23], [1.361, 0.827, 21.81], [5.263, 9.462, 21.759], [6.76, 4.202, 21.937], [5.35, 2.398, 21.7], [3.05, 9.45, 26.908], [5.714, 0.707, 25.806], [6.829, 2.458, 25.509], [4.301, 5.956, 25.324], [5.714, 7.705, 25.807], [0.264, 0.736, 23.619], [4.344, 0.704, 27.281], [0.076, 9.033, 18.763], [7.16, 4.207, 27.325], [6.654, 0.744, 22.102], [5.428, 4.202, 23.602], [0.314, 4.162, 23.707], [6.826, 9.456, 25.511], [1.682, 1.336, 16.942], [3.049, 2.45, 26.908], [8.306, 2.455, 26.889], [9.598, 7.705, 27.256], [7.158, 0.708, 27.324], [9.555, 5.954, 25.301], [3.048, 5.95, 26.906], [4.301, 9.456, 25.325], [0.221, 7.716, 23.601], [8.772, 9.424, 19.904], [1.901, 7.7, 27.324], [2.105, 9.432, 21.72], [1.902, 4.2, 27.324], [4.345, 7.702, 27.281], [0.47, 0.7, 25.789], [2.888, 7.535, 23.112], [4.19, 5.995, 23.2], [0.469, 4.2, 25.786], [8.256, 4.214, 23.446], [1.901, 0.7, 27.329], [3.886, 9.381, 23.136], [8.306, 5.954, 26.889], [9.217, 6.041, 23.164], [2.603, 2.773, 21.721], [9.6, 4.202, 27.257], [-0.525, 8.251, 21.271], [9.597, 0.705, 27.257], [4.345, 4.204, 27.282], [0.268, 5.603, 21.816], [4.302, 2.457, 25.325], [6.69, 3.742, 19.776], [5.397, 0.762, 23.706], [1.299, 7.541, 21.759], [2.797, 4.22, 23.695], [1.584, 2.449, 25.51], [6.732, 7.668, 21.738], [0.469, 7.701, 25.786], [8.305, 9.454, 26.889], [9.369, 9.482, 23.072], [6.828, 5.956, 25.509], [8.161, 0.688, 23.544], [7.882, 5.885, 21.634], [7.159, 7.705, 27.323], [5.714, 4.206, 25.807], [9.554, 9.455, 25.301], [4.818, 7.65, 16.718], [7.776, 9.582, 21.733], [7.073, 2.274, 17.473], [3.347, 0.946, 13.636], [2.617, 5.424, 21.56], [8.314, 9.848, 17.854], [10.451, 1.814, 12.924], [2.17, 7.892, 17.046], [1.557, 4.188, 22.315], [7.53, 8.941, 15.262], [6.751, 4.862, 13.778], [4.244, 2.071, 15.854], [1.016, 1.952, 18.436], [6.989, 0.795, 19.867], [5.496, 10.231, 16.976], [7.46, 8.007, 19.9], [-0.038, 6.326, 17.788], [1.815, 1.124, 19.751], [8.121, 7.752, 23.328], [0.263, 2.863, 21.707], [6.35, 2.221, 18.975], [5.375, 4.056, 13.271], [2.938, 0.745, 23.207], [4.221, 9.152, 17.151], [1.736, 7.165, 19.695], [2.944, 1.264, 15.221], [4.103, 4.406, 14.312], [1.258, 3.606, 18.567], [5.393, 5.968, 21.63], [5.666, 2.405, 13.255], [9.87, 1.626, 18.549], [0.592, 2.848, 10.266], [-0.512, 10.719, 21.305], [3.063, 10.056, 15.855], [8.792, 9.592, 16.167], [3.802, 9.192, 18.779], [0.937, 7.614, 18.201], [9.3, 0.542, 15.46], [10.114, 8.501, 16.166]]}, "run_times": ["melt and quench of 2 cells with the learned potential PET-MAD, 64 runs (180 atoms): 2,883 to 8,793 s each on 4 vCPUs (AMD EPYC, Intel Xeon).", "r²SCAN relaxation, 114 runs (180 atoms): 167 to 1,161 s each on 16 vCPUs (AMD EPYC, Intel Xeon).", "HSE06 single point, 4 runs (180 atoms): 916 to 1,909 s each on 16 vCPUs (AMD EPYC, Intel Xeon).", "r²SCAN relaxation (180 atoms): 895 s on 16 vCPUs (AMD EPYC)."]}